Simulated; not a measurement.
{"material": "amorphous Si₇₇Y₂₃ oxynitride with 17% N", "nominal_atomic_percent": {"N": 10.79, "O": 52.68, "Si": 28.13, "Y": 8.4}, "how_its_cells_were_made": "The learned potential PET-MAD-S 1.6 cooled 6 melts of about 99 atoms (starting temperature 3900 to 4400 K) at 85 to 96 K/ps, with its pressure corrected to DFT's, to 45% of their starting temperature, and then to 300 K in a few ps. VASP, in r²SCAN+rVV10 without spin, then relaxed each glass's atoms and volume at 0 K. Springs kept the hot anions from pairing. So fast a quench leaves more disorder than a real glass has, and the composition may really crystallise or unmix.", "cells": 6, "density": {"method": "The volume that VASP's r²SCAN+rVV10 gave after the learned potential's quench.", "known_error": "It was 4% from the measured density (root mean square) in 45 oxide glasses and dense films.", "g_per_cm3": 3.19}, "thermal_conductivity": {"method": "Calculated by the harmonic theory of Allen and Feldman, in r²SCAN+rVV10 without spin, by our plane-wave PAW DFT code. That relaxed each cell's atoms again at its volume, to 0.003 eV/Å, and found its force constants by perturbation theory, at 500 eV and Γ. They were interpolated to 4×4×4 wavevectors, with the long-ranged forces of the Born charges. A mode's diffusivity sums its couplings to the others by the heat flux, and we gave that sum's delta function a Gaussian's standard deviation of 1.4 to 1.5 meV, which is four spacings of the lower half of the modes. The modes have Bose–Einstein statistics, and the structure is frozen at every temperature. Anharmonicity, the long free paths of sound waves, any electrons' heat and a film's interfaces are left out.", "known_error": "It usually reads low, and it failed its check on films. For about 55 bulk oxide glasses at room temperature, it gave a median 0.8 of the measured value, and 0.65 to 1.1 for eight in ten. About a quarter of those were measured as diffusivities, which we multiplied by our own heat capacities. For 19 oxide and nitride films the median was 0.8 too, but that range was 0.5 to 1.6, and it predicted the changes between one laboratory's films no better than assuming none. In–Zn and In–Ga–Zn oxides read 0.45 to 0.75, and no oxide of Hf or Zr could be checked. Other temperatures are nearly unchecked, and the cold values can be much lower still, as Si₃N₄'s was at 100 K.", "numerical_tests": "In tests on three to fourteen oxide cells each, other k-points, a higher cutoff or HSE06 moved the value at 300 K by under 2%. Twice the atoms moved Al₂O₃'s by 2%, and SiO₂'s by −1 ± 8%. VASP's force constants, with our own sum, agreed within 3% in two cells.", "at_300_k_w_per_m_k": 0.812, "its_standard_error_over_the_cells": 0.01, "by_cell_at_300_k_w_per_m_k": {"1": 0.834, "2": 0.839, "3": 0.824, "4": 0.775, "5": 0.782, "6": 0.82}, "thermal_diffusivity_at_300_k_mm2_per_s": 0.414, "by_temperature_w_per_m_k": {"100 K": 0.395, "150 K": 0.553, "200 K": 0.666, "250 K": 0.749, "300 K": 0.812, "400 K": 0.899, "500 K": 0.954, "600 K": 0.989}}, "minimum_thermal_conductivity": {"method": "Cahill and Pohl's formula, for comparison, with the speeds of sound from Voigt's averages of VASP's r²SCAN+rVV10 elastic constants. For those a learned potential proposed how the ions follow a strain.", "known_error": "For about 75 oxides and nitrides, the value at 300 K was a median 1.0 times the measured one, and 0.7 to 1.6 for eight in ten. Such cells' Young's moduli average about a fifth under the measured ones, so the speeds are probably a tenth low.", "longitudinal_and_transverse_speeds_km_per_s": [6.22, 3.5], "at_300_k_w_per_m_k": 1.1, "at_high_temperature_w_per_m_k": 1.3}, "thermodynamics": {"method": "Our harmonic sums over the same r²SCAN+rVV10 modes of our DFT code, at constant volume.", "known_error": "They weren't checked against measurements. They leave out anharmonicity, expansion, the glass transition and the configurational entropy.", "heat_capacity_j_per_g_k": {"100 K": 0.223, "150 K": 0.349, "200 K": 0.455, "250 K": 0.543, "300 K": 0.615, "400 K": 0.722, "500 K": 0.794, "600 K": 0.841}, "vibrational_entropy_at_300_k_j_per_k_and_mole_of_atoms": 14.9, "zero_point_energy_mev_per_atom": 96.5}, "vibrations": {"method": "Our sums over the same harmonic r²SCAN+rVV10 modes and Allen–Feldman diffusivities of our DFT code, with the cells pooled. A participation ratio is 1 where all atoms share a mode's energy equally.", "known_error": "They weren't checked against measurements. In four cells of various glasses, VASP's wavenumbers agreed within about 5 cm⁻¹ (root mean square). So small a cell describes the lowest band poorly, and overstates a localised mode's participation ratio.", "columns": ["per cent of the modes", "their mean diffusivity in mm²/s", "per cent of the conductivity at 300 K", "their mean participation ratio at Γ", "per cent of the infrared intensity at Γ, by the Born charges of every cell"], "by_wavenumber_per_cm": {"0 to 100": [5.7, 0.785, 17.1, 0.24, 0.6], "100 to 200": [13.5, 0.561, 28.0, 0.35, 2.1], "200 to 300": [13.0, 0.419, 18.7, 0.44, 3.4], "300 to 400": [12.7, 0.369, 14.4, 0.44, 5.6], "400 to 500": [12.0, 0.322, 10.3, 0.43, 9.8], "500 to 600": [7.6, 0.246, 4.2, 0.36, 5.5], "600 to 700": [5.3, 0.234, 2.3, 0.29, 3.9], "700 to 800": [5.8, 0.19, 1.6, 0.25, 6.8], "800 to 900": [5.5, 0.132, 0.8, 0.16, 13.0], "900 to 1000": [7.1, 0.164, 1.0, 0.16, 20.8], "1000 to 1100": [6.9, 0.231, 1.0, 0.18, 18.5], "1100 to 1200": [4.1, 0.24, 0.5, 0.12, 8.0], "1200 to 1300": [0.9, 0.132, 0.0, 0.05, 1.9], "1300 to 1400": [0.1, 0.009, 0.0, 0.02, 0.1]}}, "dielectric_response": {"method": "Perturbation theory in r²SCAN+rVV10 by our DFT code, on a shifted 2×2×2 mesh, with the ions' part from the harmonic modes at Γ. One soft mode can dominate that part in a cell, so these are medians over every cell.", "known_error": "These weren't themselves checked against measurements. In 356 oxide cells both constants were a median 2% above those of a method in VASP, whose static constant erred by about 25% against measured oxides. That one was 1.6 to 1.8 times too high for five of nine films with much La or Zr, and only 0.4 to 0.6 of the four highest measured constants, those of Nb₂O₅, SrTa₂O₆, LaLuO₃ and a bismuth borate.", "electronic_dielectric_constant": 2.91, "static_dielectric_constant": 8.15, "mean_born_charges_e": {"N": -2.15, "O": -1.86, "Si": 3.23, "Y": 3.62}}, "run_times": ["r²SCAN+rVV10 relaxation, perturbation theory with a field and Allen–Feldman sums in our DFT code, 6 runs (96 to 101 atoms): 369 to 513 s each on 16 vCPUs (AMD EPYC)."]}